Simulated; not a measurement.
{"formula": "BaHfZnAs3", "space_group": "P2_1/m", "property": "band gap", "method": {"name": "HSE06, without phonons or spin–orbit coupling", "program": "dft", "known_error": "In our tests HSE06 closed several narrow gaps, of up to 0.3 eV, and an optical one of 0.75 eV. A zero can also be false where the real crystal has a lower symmetry."}, "structure": {"cell": {"a": 8.533, "b": 3.994, "c": 9.366, "beta": 111.21}, "sites": [["Ba", "2e", 0.2208, 0.25, 0.2507], ["Hf", "2e", 0.6786, 0.25, 0.1426], ["Zn", "2e", 0.088, 0.25, 0.5999], ["As", "2e", 0.1117, 0.25, 0.87], ["As", "2e", 0.5296, 0.25, 0.8374], ["As", "2e", 0.7612, 0.25, 0.4527]], "relaxed_in": "r²SCAN+rVV10", "starting_structure": "a calculated one from the Alexandria database"}, "values": {"band_gap_eV": 0.0}, "ground_state": {"method": "r²SCAN+rVV10", "program": "dft", "energy_above_hull_meV_per_atom": 65, "band_gap_eV": 0.0, "band_gap_with_spin_orbit_eV": 0.0, "magnetic_order": "none"}, "run_times": {"this_property": ["HSE06 single point with band energies (12 atoms, 70 k-points, bands at 11 k-points): 36 s on 16 vCPUs (AMD EPYC)."]}}